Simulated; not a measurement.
{"formula": "LaMnCuGe2", "space_group": "I-4m2", "property": "optical response and colour of a metal", "method": {"name": "r²SCAN", "program": "dft", "known_error": "In our tests on 21 metals, its reflectance near 633 nm missed the measured one by 4 percentage points in the median, but by 19 to 28 in copper, TiN and AuAl₂, and in an earlier test by 38 in VN."}, "notes": ["The spectrum is that of independent particles, without local fields or spin–orbit coupling. The free electrons' damping isn't calculated, but taken as 0.1 eV. The transitions between bands are smeared by 0.1 eV, and their lifetimes, which would smooth peaks and dips, are left out.", "A reflectance is a flat surface's at normal incidence, and the colour is that of its mirror reflection in daylight. They and ε are means over polarisations. The film is free-standing and has that mean ε, and the sunlight is AM1.5G. The sphere is far smaller than the wavelength, and a value for a range is a mean over photon energy.", "r²SCAN puts the filled d bands of Cu too high, so any transitions from them begin too low, in a true metal by some tenths of an eV. These are the figures of the magnetic order that is given, and can change much with that order. The plasma energy and colour can be far off if the moments are false. r²SCAN misplaces the f levels of La, so the transitions from or to them are unreliable.", "The lowest plasmon is taken as the first energy at which ε₁ rises through zero with an ε₂ under 2, or under 5 if that zero is sharp. The strongest peak of energy loss can lie far higher. Over 8 eV ε₁ often grazes zero, so the plasmon can be many eV wide, and another zero could have counted. Its energy hasn't been tested against measurement.", "The remaining notes are on the crystal's structure and ground state.", "r²SCAN can give a metal moments that are too large, or that the real one lacks, and can choose the wrong order."], "values": {"unscreened_plasma_energy_of_free_electrons_eV": 3.62, "least_unscreened_plasma_energy_over_polarisations_eV": 3.54, "polarisation_of_plasmon_and_onset": "none, as they are those of the mean ε", "lowest_plasmon_eV": 14.79, "interband_onset_eV": null, "reflectance_percent": {"450 nm": 48, "550 nm": 48, "633 nm": 49, "650 nm": 49}, "permittivity_at_633_nm": {"ε1": 5.8, "ε2": 20}, "interband_ε2": {"0.5 eV": 12, "0.75 eV": 20, "1 eV": 26, "1.25 eV": 24, "1.5 eV": 19, "2 eV": 19, "3 eV": 14, "5 eV": 10}, "colour_CIELAB": {"L*": 75, "a*": 0, "b*": 0, "C*": 1}, "sunlight_absorbed_by_an_opaque_piece_percent": 50, "daylight_through_a_10_nm_film_percent": 25, "width_of_hyperbolic_range_eV": 0.0, "absorption_of_a_small_sphere_in_water_um2_per_um3": {"400 to 700 nm": 14, "700 to 1350 nm": 5.6}, "mean_interband_ε2_from_800_to_2500_nm": 22}, "structure": {"cell": {"a": 4.232, "c": 10.58}, "sites": [["La", "2a", 0, 0, 0], ["Mn", "2c", 0, 0.5, 0.25], ["Cu", "2d", 0, 0.5, 0.75], ["Ge", "4e", 0, 0, 0.378]], "relaxed_in": "r²SCAN", "starting_structure": "a calculated one from the Materials Project"}, "ground_state": {"method": "r²SCAN", "program": "dft", "energy_above_hull_meV_per_atom": 20, "magnetic_order": "ferromagnetic"}, "notes_on_the_results": {"notes": ["The free electrons' plasma energy is 3.62 eV (3.5 across c and 3.8 along c). The mean ε₁ first rises through zero at 0.57 eV, but with an ε₂ of 24 that is too damped to count as a plasmon. The lowest zero that is sharp, or has little loss, is the plasmon at 14.79 eV.", "Up to 8 eV, the mean ε₂ of the transitions between bands has a local peak of 26 at 1.0 eV. It is already over 1 at 0.3 eV, the lowest energy that is looked at, so no onset is given. A clear window, in which it stays under 1 just above the plasmon, is looked for only where the plasmon lies under 5 eV.", "At 633 nm, depending on the polarisation, it reflects 46% across c and 55% along c, a contrast of 9 points.", "The absorption of a small sphere of it in water has no strong, clear peak between 0.5 and 5 eV, but rises to 47 μm² per μm³ by 5 eV. The sphere's plasmon needs ε₁ near −3.5 and a small ε₂.", "From 2.20 eV to 3.63 eV, ε₁ is negative for one polarisation and positive for another, and that is the widest of several such stretches. But to count as hyperbolic it has to be larger in size than ε₂ in both, and no such range is 0.05 eV wide. Within that stretch it comes nearest at 2.68 eV, where ε is 5.3 + 15i across c and −3.9 + 16i along c."]}, "run_times": {"this_property": ["r²SCAN single point with independent-particle optics (5 atoms, 972 k-points, 486-point k-mesh for the optics, 85 bands, k·p interpolation between the k-points, spin-polarised): 2.1 min on 4 vCPUs (AMD EPYC)."]}}